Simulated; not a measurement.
{"formula": "MnTi4N5", "space_group": "I4/mmm", "property": "magnetocrystalline anisotropy and orbital moments", "method": {"name": "r²SCAN with spin–orbit coupling, in the projected form, by second variation, summed by tetrahedra", "program": "dft", "known_error": "On 20 ferromagnetic metals in our tests, given their measured structures and orders, it had the measured easy direction for 16 and the anisotropy constant within a factor of two for 10, but another order can reverse its sign. r²SCAN has no unique form for spins that can tilt. On 60 random magnets with small cells, in the DFT code but with smearing, older PAW data and coarser k-meshes, the spin–orbit part in its multicollinear form, which we trust less, differed from the projected form's by a median of 21%, and had the other sign for 6. In the projected form, second variation came within 10% of self-consistent runs for 56 of the 58 of those that had both."}, "notes": ["In the calculated order, spins are opposed in all of the Mn–Mn pairs at 2.98 Å and in none at 4.22 Å. The real crystal's pattern can be another.", "The anisotropy is for 0 K, and includes the dipolar energy. We haven't tested the orbital moments against measurements.", "An element's sites are numbered as they come in the structure.", "The remaining notes are on the crystal's structure and ground state.", "r²SCAN can give a metal moments that are too large, or that the real one lacks, and can choose the wrong order."], "values": {"anisotropy_constant_MJ_per_m3": 0.27, "anisotropy_energy_meV_per_magnetic_atom": 0.16, "easy_axis": "c", "direction_is_clear_of_the_k_point_error": true, "orbital_moments_μB": {"spins along c": {"Mn": -0.007}, "spins along [1 −1 0]": {"Mn": 0.0}}}, "structure": {"cell": {"a": 2.982, "c": 21.309}, "sites": [["Mn", "2a", 0, 0, 0], ["Ti", "4e", 0, 0, 0.2009], ["Ti", "4e", 0, 0, 0.4011], ["N", "2b", 0, 0, 0.5], ["N", "4e", 0, 0, 0.1015], ["N", "4e", 0, 0, 0.3004]], "relaxed_in": "r²SCAN", "starting_structure": "a calculated one, made by putting other elements into a structure from the Materials Project or the Crystallography Open Database and relaxing it with the learned potential PET-OMat"}, "ground_state": {"method": "r²SCAN", "program": "dft", "energy_above_hull_meV_per_atom": 14, "magnetic_order": "antiferromagnetic"}, "notes_on_the_results": {"notes": ["Spin–orbit coupling is added to the collinear state by second variation. In r²SCAN the spin moments within atomic spheres are Mn ±3.41, Ti1 ±0.03, N2 ±0.03 μB.", "The easiest direction is c. Spins along [1 −1 0] cost 0.157 meV per magnetic atom more, and along [110], the hardest, 0.159. The barrier between the first two is K = 0.265 MJ/m³, to within about 0.007 from the k-points and how they are summed. The order has less symmetry than the crystal, and this is for the domain whose spins are reversed by the shortest step along [1 −1 1] and kept by that along [111].", "In meV per magnetic atom, the energy along [1 −1 0] less that along c is made of +0.098 from spin–orbit coupling in second variation with smearing, −0.001 from removing the smearing and +0.059 from the dipolar fields between the atoms (without a sample's shape). Half the change in each element's spin–orbit energy is Mn +0.119, Ti −0.010, N −0.009. That splits what two elements cause together equally between them, and would add up to the first part if second order were exact.", "Orbital moments are means over a site's atoms, projected on orthogonalised (Löwdin) atomic orbitals, in second variation, and positive where parallel to the atom's spin.", "The dipolar part is summed over the spin density of the run without spin–orbit coupling. It leaves out each atom's field on itself, taking an atom to be all the points that lie nearest to it. With touching spheres as the atoms, it would be +0.061 meV per magnetic atom, in place of +0.059.", "In its projected form, r²SCAN sees the spin density only along the direction that is being tested, so a tilt of the spins away from that direction has no exchange field.", "The finest k-mesh has 1,944 points. The directions' energies are summed on it by tetrahedra, which have no smearing but converge more slowly with the k-mesh. The density, the spin and orbital moments and the elements' shares have a Gaussian smearing of 0.1 eV. The PAW data and the cutoff, of 561 eV, are the defaults of the DFT code."]}, "run_times": {"this_property": ["r²SCAN single point (20 atoms, 243 k-points, spin-polarised): 28 s on 8 vCPUs (Intel Xeon).", "NumPy and SciPy, dipolar sum over the spin density: 8 s on 8 vCPUs (Intel Xeon).", "r²SCAN single point with force-theorem magnetic anisotropy, continued from the converged state (20 atoms, 243 k-points, 1,944-point k-mesh for the non-self-consistent bands, spin-polarised): 8.1 min on 8 vCPUs (Intel Xeon).", "Together these used 69 vCPU-minutes."]}}